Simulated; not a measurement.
{"series": "A film of wurtzite Al₀.₆₇Sc₀.₃₃N (0001), 8 cation planes thick, at the polar bulk's lattice, between two like electrodes, with 1/3 H added for each outermost cation at the top face", "what_changes": "both electrodes", "about": "These values are gathered from the members' own records, and the series may have further members that aren't given here. A pair of members is compared in the methods that have both. The methods disagree on it if two put it in opposite orders, each by more than any stated margin, and it's otherwise too close to tell if one is within that margin. Signs are counted likewise. A percentage is null where the mean size is within the margin. Agreement between methods doesn't show that they're right.", "quantities": [{"quantity": "the electron barrier at the top electrode, with the polarisation pointing towards it, with HSE06's band edges, in eV", "methods_and_checks": ["Each is a shorted, periodic stack at 0 K, relaxed in r²SCAN+rVV10 in VASP from one domain, with interfaces that the learned potential PET-MAD proposed. The other methods are single points on that structure. The electrodes are strained onto the film, by amounts and in cells that can differ between members. An alloy is one ordered arrangement. A stack with an electrode of pure Fe, Co or Ni has collinear spin, and any other has no spin, even if it's magnetic. A barrier is the distance from the Fermi level to the film's band edge, extrapolated to its outermost cations along the straight line of the electrostatic potential at its middle's atoms, whose slope is the field. In a polar (001) fluorite that line is fitted with a tail from each face, which falls to 31% a plane, so its field is the one that the middle would have without the faces' distortions. The values with HSE06's edges are r²SCAN+rVV10's, moved by HSE06's shift of the edge in the film's bulk, so for one bulk their changes are r²SCAN+rVV10's own. These ideal interfaces miss our marks against measured ones, which are rough, oxidised and full of defects. Our 52 barriers with HSE06's edges are a mean of 0.6 eV (28%) off, counting three that we couldn't calculate as wholly wrong, and their changes between electrodes 0.47 eV (94%), with 71% of signs right. In GaN the Fermi level always came out too near the valence band, by up to 1.2 eV. In our own tests, HSE06 in the whole stack differed from its edges alone by a mean of 0.15 eV, and by up to 0.7 (25%). An electrode twice as thick moved two stacks' barriers by up to 0.07 eV (3%), and Quantum ESPRESSO matched VASP's PBEsol barriers to a mean of 0.01 eV (under 1%). Faces of nearly the same energy can have very different barriers, and the search can miss a lower one. Between HfO₂, Hf₀.₅Zr₀.₅O₂ and ZrO₂ on one electrode, beyond the usual shift between those films, 30% of the barriers differed by over 0.25 eV (14% of their mean), and the worst by 2.5 eV, which can reverse the change on switching. So such a difference may come from the face that was found, and not from the film or electrode."], "members": [{"member": "Al(111)", "note": "Its cell has 28 Å², with an electrode strained by up to 1%. It has doubts on a distorted electrode and the k-mesh.", "HSE06's edges on r²SCAN+rVV10's line-up": 1.25}, {"member": "Mo(110)", "note": "Its cell has 83 Å², with an electrode strained by up to 4%.", "HSE06's edges on r²SCAN+rVV10's line-up": 1.73}, {"member": "Pt(111)", "note": "Its cell has 28 Å², with an electrode strained by up to 2%.", "HSE06's edges on r²SCAN+rVV10's line-up": 2.48}, {"member": "Ti-ended TiN(111)", "note": "Its cell has 28 Å², with an electrode strained by up to 6%.", "HSE06's edges on r²SCAN+rVV10's line-up": 1.8}]}, {"quantity": "the electron barrier at the top electrode, with the polarisation pointing towards it, in eV", "methods_and_checks": ["Each is a shorted, periodic stack at 0 K, relaxed in r²SCAN+rVV10 in VASP from one domain, with interfaces that the learned potential PET-MAD proposed. The other methods are single points on that structure. The electrodes are strained onto the film, by amounts and in cells that can differ between members. An alloy is one ordered arrangement. A stack with an electrode of pure Fe, Co or Ni has collinear spin, and any other has no spin, even if it's magnetic. A barrier is the distance from the Fermi level to the film's band edge, extrapolated to its outermost cations along the straight line of the electrostatic potential at its middle's atoms, whose slope is the field. In a polar (001) fluorite that line is fitted with a tail from each face, which falls to 31% a plane, so its field is the one that the middle would have without the faces' distortions. These ideal interfaces miss our marks against measured ones, which are rough, oxidised and full of defects. Our 52 barriers with HSE06's edges are a mean of 0.6 eV (28%) off, counting three that we couldn't calculate as wholly wrong, and their changes between electrodes 0.47 eV (94%), with 71% of signs right. In GaN the Fermi level always came out too near the valence band, by up to 1.2 eV. In our own tests, HSE06 in the whole stack differed from its edges alone by a mean of 0.15 eV, and by up to 0.7 (25%). An electrode twice as thick moved two stacks' barriers by up to 0.07 eV (3%), and Quantum ESPRESSO matched VASP's PBEsol barriers to a mean of 0.01 eV (under 1%). Faces of nearly the same energy can have very different barriers, and the search can miss a lower one. Between HfO₂, Hf₀.₅Zr₀.₅O₂ and ZrO₂ on one electrode, beyond the usual shift between those films, 30% of the barriers differed by over 0.25 eV (14% of their mean), and the worst by 2.5 eV, which can reverse the change on switching. So such a difference may come from the face that was found, and not from the film or electrode."], "members": [{"member": "Al(111)", "note": "Its cell has 28 Å², with an electrode strained by up to 1%. It has doubts on a distorted electrode and the k-mesh.", "r²SCAN+rVV10": 0.91, "PBEsol": 0.65, "LDA": 0.59, "RPBE": 0.78, "TASK": 1.26}, {"member": "Mo(110)", "note": "Its cell has 83 Å², with an electrode strained by up to 4%.", "r²SCAN+rVV10": 1.39, "PBEsol": 1.15, "LDA": 1.09, "RPBE": 1.25, "TASK": 1.74}, {"member": "Pt(111)", "note": "Its cell has 28 Å², with an electrode strained by up to 2%.", "r²SCAN+rVV10": 2.15, "PBEsol": 1.81, "LDA": 1.76, "RPBE": 1.91, "TASK": 2.65}, {"member": "Ti-ended TiN(111)", "note": "Its cell has 28 Å², with an electrode strained by up to 6%.", "r²SCAN+rVV10": 1.46, "PBEsol": 1.24, "LDA": 1.2, "RPBE": 1.34, "TASK": 1.77}], "agreement": {"margin": 0.05, "all methods": {"on_each_member's_sign": {"agree": 4, "disagree": 0}, "on_each_pair's_order": {"agree": 5, "disagree": 0, "too_close_to_tell": 1}}, "PBEsol against r²SCAN+rVV10": {"on_each_member's_sign": {"agree": 4, "disagree": 0}, "on_each_pair's_order": {"agree": 6, "disagree": 0}, "mean_difference": -0.265, "mean_absolute_difference_as_percent_of_the_mean_size": 17.9, "mean_absolute_difference_in_changes_between_members_as_percent_of_their_mean_size": 10.0}, "LDA against r²SCAN+rVV10": {"on_each_member's_sign": {"agree": 4, "disagree": 0}, "on_each_pair's_order": {"agree": 6, "disagree": 0}, "mean_difference": -0.317, "mean_absolute_difference_as_percent_of_the_mean_size": 21.5, "mean_absolute_difference_in_changes_between_members_as_percent_of_their_mean_size": 10.8}, "RPBE against r²SCAN+rVV10": {"on_each_member's_sign": {"agree": 4, "disagree": 0}, "on_each_pair's_order": {"agree": 6, "disagree": 0}, "mean_difference": -0.157, "mean_absolute_difference_as_percent_of_the_mean_size": 10.7, "mean_absolute_difference_in_changes_between_members_as_percent_of_their_mean_size": 9.8}, "TASK against r²SCAN+rVV10": {"on_each_member's_sign": {"agree": 4, "disagree": 0}, "on_each_pair's_order": {"agree": 5, "disagree": 0, "too_close_to_tell": 1}, "mean_difference": 0.378, "mean_absolute_difference_as_percent_of_the_mean_size": 25.5, "mean_absolute_difference_in_changes_between_members_as_percent_of_their_mean_size": 15.0}}}, {"quantity": "the electron barrier at the top electrode, with the polarisation pointing away from it, with HSE06's band edges, in eV", "methods_and_checks": ["Each is a shorted, periodic stack at 0 K, relaxed in r²SCAN+rVV10 in VASP from one domain, with interfaces that the learned potential PET-MAD proposed. The other methods are single points on that structure. The electrodes are strained onto the film, by amounts and in cells that can differ between members. An alloy is one ordered arrangement. A stack with an electrode of pure Fe, Co or Ni has collinear spin, and any other has no spin, even if it's magnetic. A barrier is the distance from the Fermi level to the film's band edge, extrapolated to its outermost cations along the straight line of the electrostatic potential at its middle's atoms, whose slope is the field. In a polar (001) fluorite that line is fitted with a tail from each face, which falls to 31% a plane, so its field is the one that the middle would have without the faces' distortions. The values with HSE06's edges are r²SCAN+rVV10's, moved by HSE06's shift of the edge in the film's bulk, so for one bulk their changes are r²SCAN+rVV10's own. These ideal interfaces miss our marks against measured ones, which are rough, oxidised and full of defects. Our 52 barriers with HSE06's edges are a mean of 0.6 eV (28%) off, counting three that we couldn't calculate as wholly wrong, and their changes between electrodes 0.47 eV (94%), with 71% of signs right. In GaN the Fermi level always came out too near the valence band, by up to 1.2 eV. In our own tests, HSE06 in the whole stack differed from its edges alone by a mean of 0.15 eV, and by up to 0.7 (25%). An electrode twice as thick moved two stacks' barriers by up to 0.07 eV (3%), and Quantum ESPRESSO matched VASP's PBEsol barriers to a mean of 0.01 eV (under 1%). Faces of nearly the same energy can have very different barriers, and the search can miss a lower one. Between HfO₂, Hf₀.₅Zr₀.₅O₂ and ZrO₂ on one electrode, beyond the usual shift between those films, 30% of the barriers differed by over 0.25 eV (14% of their mean), and the worst by 2.5 eV, which can reverse the change on switching. So such a difference may come from the face that was found, and not from the film or electrode."], "members": [{"member": "Al(111)", "note": "Its cell has 28 Å², with an electrode strained by up to 1%. It has doubts on a distorted electrode and the k-mesh.", "HSE06's edges on r²SCAN+rVV10's line-up": 1.35}, {"member": "Mo(110)", "note": "Its cell has 83 Å², with an electrode strained by up to 4%.", "HSE06's edges on r²SCAN+rVV10's line-up": 1.43}, {"member": "Pt(111)", "note": "Its cell has 28 Å², with an electrode strained by up to 2%.", "HSE06's edges on r²SCAN+rVV10's line-up": 2.34}, {"member": "Ti-ended TiN(111)", "note": "Its cell has 28 Å², with an electrode strained by up to 6%.", "HSE06's edges on r²SCAN+rVV10's line-up": 1.1}]}, {"quantity": "the electron barrier at the top electrode, with the polarisation pointing away from it, in eV", "methods_and_checks": ["Each is a shorted, periodic stack at 0 K, relaxed in r²SCAN+rVV10 in VASP from one domain, with interfaces that the learned potential PET-MAD proposed. The other methods are single points on that structure. The electrodes are strained onto the film, by amounts and in cells that can differ between members. An alloy is one ordered arrangement. A stack with an electrode of pure Fe, Co or Ni has collinear spin, and any other has no spin, even if it's magnetic. A barrier is the distance from the Fermi level to the film's band edge, extrapolated to its outermost cations along the straight line of the electrostatic potential at its middle's atoms, whose slope is the field. In a polar (001) fluorite that line is fitted with a tail from each face, which falls to 31% a plane, so its field is the one that the middle would have without the faces' distortions. These ideal interfaces miss our marks against measured ones, which are rough, oxidised and full of defects. Our 52 barriers with HSE06's edges are a mean of 0.6 eV (28%) off, counting three that we couldn't calculate as wholly wrong, and their changes between electrodes 0.47 eV (94%), with 71% of signs right. In GaN the Fermi level always came out too near the valence band, by up to 1.2 eV. In our own tests, HSE06 in the whole stack differed from its edges alone by a mean of 0.15 eV, and by up to 0.7 (25%). An electrode twice as thick moved two stacks' barriers by up to 0.07 eV (3%), and Quantum ESPRESSO matched VASP's PBEsol barriers to a mean of 0.01 eV (under 1%). Faces of nearly the same energy can have very different barriers, and the search can miss a lower one. Between HfO₂, Hf₀.₅Zr₀.₅O₂ and ZrO₂ on one electrode, beyond the usual shift between those films, 30% of the barriers differed by over 0.25 eV (14% of their mean), and the worst by 2.5 eV, which can reverse the change on switching. So such a difference may come from the face that was found, and not from the film or electrode."], "members": [{"member": "Al(111)", "note": "Its cell has 28 Å², with an electrode strained by up to 1%. It has doubts on a distorted electrode and the k-mesh.", "r²SCAN+rVV10": 1.01, "PBEsol": 0.78, "LDA": 0.74, "RPBE": 0.89, "TASK": 1.31}, {"member": "Mo(110)", "note": "Its cell has 83 Å², with an electrode strained by up to 4%.", "r²SCAN+rVV10": 1.09, "PBEsol": 0.85, "LDA": 0.82, "RPBE": 0.95, "TASK": 1.44}, {"member": "Pt(111)", "note": "Its cell has 28 Å², with an electrode strained by up to 2%.", "r²SCAN+rVV10": 2.0, "PBEsol": 1.71, "LDA": 1.68, "RPBE": 1.79}, {"member": "Ti-ended TiN(111)", "note": "Its cell has 28 Å², with an electrode strained by up to 6%.", "r²SCAN+rVV10": 0.76, "PBEsol": 0.59, "LDA": 0.56, "RPBE": 0.67, "TASK": 1.02}], "agreement": {"margin": 0.05, "all methods": {"on_each_member's_sign": {"agree": 4, "disagree": 0}, "on_each_pair's_order": {"agree": 6, "disagree": 0}}, "PBEsol against r²SCAN+rVV10": {"on_each_member's_sign": {"agree": 4, "disagree": 0}, "on_each_pair's_order": {"agree": 6, "disagree": 0}, "mean_difference": -0.233, "mean_absolute_difference_as_percent_of_the_mean_size": 19.1, "mean_absolute_difference_in_changes_between_members_as_percent_of_their_mean_size": 9.7}, "LDA against r²SCAN+rVV10": {"on_each_member's_sign": {"agree": 4, "disagree": 0}, "on_each_pair's_order": {"agree": 6, "disagree": 0}, "mean_difference": -0.265, "mean_absolute_difference_as_percent_of_the_mean_size": 21.8, "mean_absolute_difference_in_changes_between_members_as_percent_of_their_mean_size": 9.5}, "RPBE against r²SCAN+rVV10": {"on_each_member's_sign": {"agree": 4, "disagree": 0}, "on_each_pair's_order": {"agree": 6, "disagree": 0}, "mean_difference": -0.14, "mean_absolute_difference_as_percent_of_the_mean_size": 11.5, "mean_absolute_difference_in_changes_between_members_as_percent_of_their_mean_size": 10.0}, "TASK against r²SCAN+rVV10": {"on_each_member's_sign": {"agree": 3, "disagree": 0}, "on_each_pair's_order": {"agree": 3, "disagree": 0}, "mean_difference": 0.303, "mean_absolute_difference_as_percent_of_the_mean_size": 31.8, "mean_absolute_difference_in_changes_between_members_as_percent_of_their_mean_size": 27.3}}}, {"quantity": "the upward polarisation in the film's middle, as a share of the bulk's at the same strain, after relaxing from the upward state", "methods_and_checks": ["Each is a shorted, periodic stack at 0 K, relaxed in r²SCAN+rVV10 in VASP from one domain, with interfaces that the learned potential PET-MAD proposed. The other methods are single points on that structure. The electrodes are strained onto the film, by amounts and in cells that can differ between members. An alloy is one ordered arrangement. A stack with an electrode of pure Fe, Co or Ni has collinear spin, and any other has no spin, even if it's magnetic. The barriers' changes on switching also miss our mark. Eight are a mean of 0.7 eV (130%) from measured ones, which is worse than guessing no change. SrRuO₃'s screening length on BaTiO₃ is 2.1 and 3.4 times two measured ones. An electrode twice as thick moved two stacks' changes by 0.05 eV (14 and 10%). Faces of nearly the same energy can have very different barriers, and the search can miss a lower one. Between HfO₂, Hf₀.₅Zr₀.₅O₂ and ZrO₂ on one electrode, beyond the usual shift between those films, 30% of the barriers differed by over 0.25 eV (14% of their mean), and the worst by 2.5 eV, which can reverse the change on switching. So such a difference may come from the face that was found, and not from the film or electrode."], "members": [{"member": "Al(111)", "note": "Its cell has 28 Å², with an electrode strained by up to 1%. It has doubts on a distorted electrode and the k-mesh.", "r²SCAN+rVV10": 1.0}, {"member": "Mo(110)", "note": "Its cell has 83 Å², with an electrode strained by up to 4%.", "r²SCAN+rVV10": 1.03}, {"member": "Pt(111)", "note": "Its cell has 28 Å², with an electrode strained by up to 2%.", "r²SCAN+rVV10": 1.01}, {"member": "Ti-ended TiN(111)", "note": "Its cell has 28 Å², with an electrode strained by up to 6%.", "r²SCAN+rVV10": 1.04}]}, {"quantity": "the downward polarisation in the film's middle, as a share of the bulk's at the same strain, after relaxing from the downward state", "methods_and_checks": ["Each is a shorted, periodic stack at 0 K, relaxed in r²SCAN+rVV10 in VASP from one domain, with interfaces that the learned potential PET-MAD proposed. The other methods are single points on that structure. The electrodes are strained onto the film, by amounts and in cells that can differ between members. An alloy is one ordered arrangement. A stack with an electrode of pure Fe, Co or Ni has collinear spin, and any other has no spin, even if it's magnetic. The barriers' changes on switching also miss our mark. Eight are a mean of 0.7 eV (130%) from measured ones, which is worse than guessing no change. SrRuO₃'s screening length on BaTiO₃ is 2.1 and 3.4 times two measured ones. An electrode twice as thick moved two stacks' changes by 0.05 eV (14 and 10%). Faces of nearly the same energy can have very different barriers, and the search can miss a lower one. Between HfO₂, Hf₀.₅Zr₀.₅O₂ and ZrO₂ on one electrode, beyond the usual shift between those films, 30% of the barriers differed by over 0.25 eV (14% of their mean), and the worst by 2.5 eV, which can reverse the change on switching. So such a difference may come from the face that was found, and not from the film or electrode."], "members": [{"member": "Al(111)", "note": "Its cell has 28 Å², with an electrode strained by up to 1%. It has doubts on a distorted electrode and the k-mesh.", "r²SCAN+rVV10": 1.01}, {"member": "Mo(110)", "note": "Its cell has 83 Å², with an electrode strained by up to 4%.", "r²SCAN+rVV10": 1.02}, {"member": "Pt(111)", "note": "Its cell has 28 Å², with an electrode strained by up to 2%.", "r²SCAN+rVV10": 1.02}, {"member": "Ti-ended TiN(111)", "note": "Its cell has 28 Å², with an electrode strained by up to 6%.", "r²SCAN+rVV10": 1.06}]}, {"quantity": "the top electrode's electron barrier with the polarisation pointing away from it, less that with it pointing towards it, in eV", "methods_and_checks": ["Each is a shorted, periodic stack at 0 K, relaxed in r²SCAN+rVV10 in VASP from one domain, with interfaces that the learned potential PET-MAD proposed. The other methods are single points on that structure. The electrodes are strained onto the film, by amounts and in cells that can differ between members. An alloy is one ordered arrangement. A stack with an electrode of pure Fe, Co or Ni has collinear spin, and any other has no spin, even if it's magnetic. A barrier is the distance from the Fermi level to the film's band edge, extrapolated to its outermost cations along the straight line of the electrostatic potential at its middle's atoms, whose slope is the field. In a polar (001) fluorite that line is fitted with a tail from each face, which falls to 31% a plane, so its field is the one that the middle would have without the faces' distortions. A cubic electrode on a perovskite starts from one registry in both polarities, and otherwise each polarity has its own lowest interfaces. A change in their bonding can outweigh the imperfect screening, and reverse the sign. The barriers' changes on switching also miss our mark. Eight are a mean of 0.7 eV (130%) from measured ones, which is worse than guessing no change. SrRuO₃'s screening length on BaTiO₃ is 2.1 and 3.4 times two measured ones. An electrode twice as thick moved two stacks' changes by 0.05 eV (14 and 10%). Faces of nearly the same energy can have very different barriers, and the search can miss a lower one. Between HfO₂, Hf₀.₅Zr₀.₅O₂ and ZrO₂ on one electrode, beyond the usual shift between those films, 30% of the barriers differed by over 0.25 eV (14% of their mean), and the worst by 2.5 eV, which can reverse the change on switching. So such a difference may come from the face that was found, and not from the film or electrode."], "members": [{"member": "Al(111)", "note": "Its cell has 28 Å², with an electrode strained by up to 1%. It has doubts on a distorted electrode and the k-mesh.", "r²SCAN+rVV10": 0.1, "PBEsol": 0.13, "LDA": 0.15, "RPBE": 0.11, "TASK": 0.05}, {"member": "Mo(110)", "note": "Its cell has 83 Å², with an electrode strained by up to 4%.", "r²SCAN+rVV10": -0.3, "PBEsol": -0.3, "LDA": -0.28, "RPBE": -0.29, "TASK": -0.3}, {"member": "Pt(111)", "note": "Its cell has 28 Å², with an electrode strained by up to 2%.", "r²SCAN+rVV10": -0.15, "PBEsol": -0.11, "LDA": -0.08, "RPBE": -0.12}, {"member": "Ti-ended TiN(111)", "note": "Its cell has 28 Å², with an electrode strained by up to 6%.", "r²SCAN+rVV10": -0.7, "PBEsol": -0.65, "LDA": -0.64, "RPBE": -0.67, "TASK": -0.75}], "agreement": {"margin": 0.05, "all methods": {"on_each_member's_sign": {"agree": 3, "disagree": 0, "too_close_to_tell": 1}, "on_each_pair's_order": {"agree": 6, "disagree": 0}}, "PBEsol against r²SCAN+rVV10": {"on_each_member's_sign": {"agree": 4, "disagree": 0}, "on_each_pair's_order": {"agree": 6, "disagree": 0}, "mean_difference": 0.03, "mean_absolute_difference_as_percent_of_the_mean_size": 9.6, "mean_absolute_difference_in_changes_between_members_as_percent_of_their_mean_size": 6.3}, "LDA against r²SCAN+rVV10": {"on_each_member's_sign": {"agree": 4, "disagree": 0}, "on_each_pair's_order": {"agree": 6, "disagree": 0}, "mean_difference": 0.05, "mean_absolute_difference_as_percent_of_the_mean_size": 16.0, "mean_absolute_difference_in_changes_between_members_as_percent_of_their_mean_size": 6.3}, "RPBE against r²SCAN+rVV10": {"on_each_member's_sign": {"agree": 4, "disagree": 0}, "on_each_pair's_order": {"agree": 6, "disagree": 0}, "mean_difference": 0.02, "mean_absolute_difference_as_percent_of_the_mean_size": 6.4, "mean_absolute_difference_in_changes_between_members_as_percent_of_their_mean_size": 3.1}, "TASK against r²SCAN+rVV10": {"on_each_member's_sign": {"agree": 2, "disagree": 0, "too_close_to_tell": 1}, "on_each_pair's_order": {"agree": 3, "disagree": 0}, "mean_difference": -0.0333, "mean_absolute_difference_as_percent_of_the_mean_size": 9.1, "mean_absolute_difference_in_changes_between_members_as_percent_of_their_mean_size": 6.3}}}, {"quantity": "the top electrode's effective screening length, in Å", "methods_and_checks": ["Each is a shorted, periodic stack at 0 K, relaxed in r²SCAN+rVV10 in VASP from one domain, with interfaces that the learned potential PET-MAD proposed. The other methods are single points on that structure. The electrodes are strained onto the film, by amounts and in cells that can differ between members. An alloy is one ordered arrangement. A stack with an electrode of pure Fe, Co or Ni has collinear spin, and any other has no spin, even if it's magnetic. A barrier is the distance from the Fermi level to the film's band edge, extrapolated to its outermost cations along the straight line of the electrostatic potential at its middle's atoms, whose slope is the field. In a polar (001) fluorite that line is fitted with a tail from each face, which falls to 31% a plane, so its field is the one that the middle would have without the faces' distortions. The effective screening length is ε₀ times the barrier's change on switching, over the displacement field's. A cubic electrode on a perovskite starts from one registry in both polarities, and otherwise each polarity has its own lowest interfaces. A change in their bonding can outweigh the imperfect screening, and reverse the sign. The barriers' changes on switching also miss our mark. Eight are a mean of 0.7 eV (130%) from measured ones, which is worse than guessing no change. SrRuO₃'s screening length on BaTiO₃ is 2.1 and 3.4 times two measured ones. An electrode twice as thick moved two stacks' changes by 0.05 eV (14 and 10%). Faces of nearly the same energy can have very different barriers, and the search can miss a lower one. Between HfO₂, Hf₀.₅Zr₀.₅O₂ and ZrO₂ on one electrode, beyond the usual shift between those films, 30% of the barriers differed by over 0.25 eV (14% of their mean), and the worst by 2.5 eV, which can reverse the change on switching. So such a difference may come from the face that was found, and not from the film or electrode."], "members": [{"member": "Al(111)", "note": "Its cell has 28 Å², with an electrode strained by up to 1%. It has doubts on a distorted electrode and the k-mesh.", "r²SCAN+rVV10": 0.004}, {"member": "Mo(110)", "note": "Its cell has 83 Å², with an electrode strained by up to 4%.", "r²SCAN+rVV10": -0.012}, {"member": "Pt(111)", "note": "Its cell has 28 Å², with an electrode strained by up to 2%.", "r²SCAN+rVV10": -0.006}, {"member": "Ti-ended TiN(111)", "note": "Its cell has 28 Å², with an electrode strained by up to 6%.", "r²SCAN+rVV10": -0.027}]}, {"quantity": "the built-in voltage, as the top's electron barrier less the bottom's at no displacement field, in V", "methods_and_checks": ["Each is a shorted, periodic stack at 0 K, relaxed in r²SCAN+rVV10 in VASP from one domain, with interfaces that the learned potential PET-MAD proposed. The other methods are single points on that structure. The electrodes are strained onto the film, by amounts and in cells that can differ between members. An alloy is one ordered arrangement. A stack with an electrode of pure Fe, Co or Ni has collinear spin, and any other has no spin, even if it's magnetic. A barrier is the distance from the Fermi level to the film's band edge, extrapolated to its outermost cations along the straight line of the electrostatic potential at its middle's atoms, whose slope is the field. In a polar (001) fluorite that line is fitted with a tail from each face, which falls to 31% a plane, so its field is the one that the middle would have without the faces' distortions. The four built-in voltages that we checked against measurements were a mean of 1.3 V (about 190%) off, and two had the wrong sign. Faces of nearly the same energy can have very different barriers, and the search can miss a lower one. Between HfO₂, Hf₀.₅Zr₀.₅O₂ and ZrO₂ on one electrode, beyond the usual shift between those films, 30% of the barriers differed by over 0.25 eV (14% of their mean), and the worst by 2.5 eV, which can reverse the change on switching. So such a difference may come from the face that was found, and not from the film or electrode."], "members": [{"member": "Al(111)", "note": "Its cell has 28 Å², with an electrode strained by up to 1%. It has doubts on a distorted electrode and the k-mesh.", "r²SCAN+rVV10": -0.05, "PBEsol": -0.04, "LDA": -0.04, "RPBE": -0.04, "TASK": -0.07}, {"member": "Mo(110)", "note": "Its cell has 83 Å², with an electrode strained by up to 4%.", "r²SCAN+rVV10": -0.01, "PBEsol": 0.0, "LDA": -0.01, "RPBE": 0.0, "TASK": -0.01}, {"member": "Pt(111)", "note": "Its cell has 28 Å², with an electrode strained by up to 2%.", "r²SCAN+rVV10": 0.04, "PBEsol": 0.05, "LDA": 0.05, "RPBE": 0.04}, {"member": "Ti-ended TiN(111)", "note": "Its cell has 28 Å², with an electrode strained by up to 6%.", "r²SCAN+rVV10": -0.13, "PBEsol": -0.11, "LDA": -0.1, "RPBE": -0.11, "TASK": -0.14}], "agreement": {"margin": 0.05, "all methods": {"on_each_member's_sign": {"agree": 1, "disagree": 0, "too_close_to_tell": 3}, "on_each_pair's_order": {"agree": 4, "disagree": 0, "too_close_to_tell": 2}}, "PBEsol against r²SCAN+rVV10": {"on_each_member's_sign": {"agree": 1, "disagree": 0, "too_close_to_tell": 3}, "on_each_pair's_order": {"agree": 4, "disagree": 0, "too_close_to_tell": 2}, "mean_difference": 0.0125, "mean_absolute_difference_as_percent_of_the_mean_size": 21.7, "mean_absolute_difference_in_changes_between_members_as_percent_of_their_mean_size": 5.5}, "LDA against r²SCAN+rVV10": {"on_each_member's_sign": {"agree": 1, "disagree": 0, "too_close_to_tell": 3}, "on_each_pair's_order": {"agree": 4, "disagree": 0, "too_close_to_tell": 2}, "mean_difference": 0.0125, "mean_absolute_difference_as_percent_of_the_mean_size": 21.7, "mean_absolute_difference_in_changes_between_members_as_percent_of_their_mean_size": 16.4}, "RPBE against r²SCAN+rVV10": {"on_each_member's_sign": {"agree": 1, "disagree": 0, "too_close_to_tell": 3}, "on_each_pair's_order": {"agree": 4, "disagree": 0, "too_close_to_tell": 2}, "mean_difference": 0.01, "mean_absolute_difference_as_percent_of_the_mean_size": 17.4, "mean_absolute_difference_in_changes_between_members_as_percent_of_their_mean_size": 10.9}, "TASK against r²SCAN+rVV10": {"on_each_member's_sign": {"agree": 1, "disagree": 0, "too_close_to_tell": 2}, "on_each_pair's_order": {"agree": 2, "disagree": 0, "too_close_to_tell": 1}, "mean_difference": -0.01, "mean_absolute_difference_as_percent_of_the_mean_size": 15.8, "mean_absolute_difference_in_changes_between_members_as_percent_of_their_mean_size": 16.7}}}, {"quantity": "the energy polarised upwards less downwards, in J/m²", "methods_and_checks": ["Each is a shorted, periodic stack at 0 K, relaxed in r²SCAN+rVV10 in VASP from one domain, with interfaces that the learned potential PET-MAD proposed. The other methods are single points on that structure. The electrodes are strained onto the film, by amounts and in cells that can differ between members. An alloy is one ordered arrangement. A stack with an electrode of pure Fe, Co or Ni has collinear spin, and any other has no spin, even if it's magnetic. These energies have no measured values to be checked against. Faces of nearly the same energy can have very different barriers, and the search can miss a lower one. Between HfO₂, Hf₀.₅Zr₀.₅O₂ and ZrO₂ on one electrode, beyond the usual shift between those films, 30% of the barriers differed by over 0.25 eV (14% of their mean), and the worst by 2.5 eV, which can reverse the change on switching. So such a difference may come from the face that was found, and not from the film or electrode."], "members": [{"member": "Al(111)", "note": "Its cell has 28 Å², with an electrode strained by up to 1%. It has doubts on a distorted electrode and the k-mesh.", "r²SCAN+rVV10": -0.09, "PBEsol": -0.01, "LDA": -0.01, "RPBE": -0.05}, {"member": "Mo(110)", "note": "Its cell has 83 Å², with an electrode strained by up to 4%.", "r²SCAN+rVV10": -0.32, "PBEsol": -0.33, "LDA": -0.35, "RPBE": -0.31}, {"member": "Pt(111)", "note": "Its cell has 28 Å², with an electrode strained by up to 2%.", "r²SCAN+rVV10": 0.21, "PBEsol": 0.16, "LDA": 0.14, "RPBE": 0.28}, {"member": "Ti-ended TiN(111)", "note": "Its cell has 28 Å², with an electrode strained by up to 6%.", "r²SCAN+rVV10": -0.4, "PBEsol": -0.44, "LDA": -0.46, "RPBE": -0.4}], "agreement": {"margin": 0.03, "all methods": {"on_each_member's_sign": {"agree": 3, "disagree": 0, "too_close_to_tell": 1}, "on_each_pair's_order": {"agree": 6, "disagree": 0}}, "PBEsol against r²SCAN+rVV10": {"on_each_member's_sign": {"agree": 3, "disagree": 0, "too_close_to_tell": 1}, "on_each_pair's_order": {"agree": 6, "disagree": 0}, "mean_difference": -0.005, "mean_absolute_difference_as_percent_of_the_mean_size": 17.6, "mean_absolute_difference_in_changes_between_members_as_percent_of_their_mean_size": 20.4}, "LDA against r²SCAN+rVV10": {"on_each_member's_sign": {"agree": 3, "disagree": 0, "too_close_to_tell": 1}, "on_each_pair's_order": {"agree": 6, "disagree": 0}, "mean_difference": -0.02, "mean_absolute_difference_as_percent_of_the_mean_size": 23.5, "mean_absolute_difference_in_changes_between_members_as_percent_of_their_mean_size": 23.3}, "RPBE against r²SCAN+rVV10": {"on_each_member's_sign": {"agree": 4, "disagree": 0}, "on_each_pair's_order": {"agree": 6, "disagree": 0}, "mean_difference": 0.03, "mean_absolute_difference_as_percent_of_the_mean_size": 11.8, "mean_absolute_difference_in_changes_between_members_as_percent_of_their_mean_size": 11.7}}}, {"quantity": "the energy of the change, with the film polarised upwards, in eV for each atom or OH added, removed or replaced, against the gases' molecules", "methods_and_checks": ["Each is a shorted, periodic stack at 0 K, relaxed in r²SCAN+rVV10 in VASP from one domain, with interfaces that the learned potential PET-MAD proposed. The other methods are single points on that structure. The electrodes are strained onto the film, by amounts and in cells that can differ between members. An alloy is one ordered arrangement. A stack with an electrode of pure Fe, Co or Ni has collinear spin, and any other has no spin, even if it's magnetic. These energies have no measured values to be checked against. Faces of nearly the same energy can have very different barriers, and the search can miss a lower one. Between HfO₂, Hf₀.₅Zr₀.₅O₂ and ZrO₂ on one electrode, beyond the usual shift between those films, 30% of the barriers differed by over 0.25 eV (14% of their mean), and the worst by 2.5 eV, which can reverse the change on switching. So such a difference may come from the face that was found, and not from the film or electrode."], "members": [{"member": "Al(111)", "note": "Its cell has 28 Å², with an electrode strained by up to 1%. It has doubts on a distorted electrode and the k-mesh.", "r²SCAN+rVV10": -0.12, "PBEsol": 0.04, "LDA": -0.12, "RPBE": 0.2}, {"member": "Mo(110)", "note": "Its cell has 83 Å², with an electrode strained by up to 4%.", "r²SCAN+rVV10": -0.6, "PBEsol": -0.66, "LDA": -0.82, "RPBE": -0.33}, {"member": "Pt(111)", "note": "Its cell has 28 Å², with an electrode strained by up to 2%.", "r²SCAN+rVV10": -0.19, "PBEsol": -0.3, "LDA": -0.47, "RPBE": 0.08}, {"member": "Ti-ended TiN(111)", "note": "Its cell has 28 Å², with an electrode strained by up to 6%.", "r²SCAN+rVV10": -1.03, "PBEsol": -1.08, "LDA": -1.26, "RPBE": -0.75}], "agreement": {"margin": 0.05, "all methods": {"on_each_member's_sign": {"agree": 2, "disagree": 2}, "on_each_pair's_order": {"agree": 6, "disagree": 0}}, "PBEsol against r²SCAN+rVV10": {"on_each_member's_sign": {"agree": 3, "disagree": 0, "too_close_to_tell": 1}, "on_each_pair's_order": {"agree": 6, "disagree": 0}, "mean_difference": -0.015, "mean_absolute_difference_as_percent_of_the_mean_size": 19.6, "mean_absolute_difference_in_changes_between_members_as_percent_of_their_mean_size": 26.1}, "LDA against r²SCAN+rVV10": {"on_each_member's_sign": {"agree": 4, "disagree": 0}, "on_each_pair's_order": {"agree": 6, "disagree": 0}, "mean_difference": -0.182, "mean_absolute_difference_as_percent_of_the_mean_size": 37.6, "mean_absolute_difference_in_changes_between_members_as_percent_of_their_mean_size": 27.1}, "RPBE against r²SCAN+rVV10": {"on_each_member's_sign": {"agree": 2, "disagree": 2}, "on_each_pair's_order": {"agree": 6, "disagree": 0}, "mean_difference": 0.285, "mean_absolute_difference_as_percent_of_the_mean_size": 58.8, "mean_absolute_difference_in_changes_between_members_as_percent_of_their_mean_size": 5.1}}}, {"quantity": "the energy of the change, with the film polarised downwards, in eV for each atom or OH added, removed or replaced, against the gases' molecules", "methods_and_checks": ["Each is a shorted, periodic stack at 0 K, relaxed in r²SCAN+rVV10 in VASP from one domain, with interfaces that the learned potential PET-MAD proposed. The other methods are single points on that structure. The electrodes are strained onto the film, by amounts and in cells that can differ between members. An alloy is one ordered arrangement. A stack with an electrode of pure Fe, Co or Ni has collinear spin, and any other has no spin, even if it's magnetic. These energies have no measured values to be checked against. Faces of nearly the same energy can have very different barriers, and the search can miss a lower one. Between HfO₂, Hf₀.₅Zr₀.₅O₂ and ZrO₂ on one electrode, beyond the usual shift between those films, 30% of the barriers differed by over 0.25 eV (14% of their mean), and the worst by 2.5 eV, which can reverse the change on switching. So such a difference may come from the face that was found, and not from the film or electrode."], "members": [{"member": "Al(111)", "note": "Its cell has 28 Å², with an electrode strained by up to 1%. It has doubts on a distorted electrode and the k-mesh.", "r²SCAN+rVV10": 0.04, "PBEsol": 0.06, "LDA": -0.11, "RPBE": 0.28}, {"member": "Mo(110)", "note": "Its cell has 83 Å², with an electrode strained by up to 4%.", "r²SCAN+rVV10": -0.04, "PBEsol": -0.09, "LDA": -0.22, "RPBE": 0.21}, {"member": "Pt(111)", "note": "Its cell has 28 Å², with an electrode strained by up to 2%.", "r²SCAN+rVV10": -0.55, "PBEsol": -0.58, "LDA": -0.71, "RPBE": -0.41}, {"member": "Ti-ended TiN(111)", "note": "Its cell has 28 Å², with an electrode strained by up to 6%.", "r²SCAN+rVV10": -0.34, "PBEsol": -0.32, "LDA": -0.46, "RPBE": -0.06}], "agreement": {"margin": 0.05, "all methods": {"on_each_member's_sign": {"agree": 2, "disagree": 2}, "on_each_pair's_order": {"agree": 6, "disagree": 0}}, "PBEsol against r²SCAN+rVV10": {"on_each_member's_sign": {"agree": 2, "disagree": 0, "too_close_to_tell": 2}, "on_each_pair's_order": {"agree": 6, "disagree": 0}, "mean_difference": -0.01, "mean_absolute_difference_as_percent_of_the_mean_size": 12.4, "mean_absolute_difference_in_changes_between_members_as_percent_of_their_mean_size": 12.6}, "LDA against r²SCAN+rVV10": {"on_each_member's_sign": {"agree": 2, "disagree": 0, "too_close_to_tell": 2}, "on_each_pair's_order": {"agree": 6, "disagree": 0}, "mean_difference": -0.152, "mean_absolute_difference_as_percent_of_the_mean_size": 62.9, "mean_absolute_difference_in_changes_between_members_as_percent_of_their_mean_size": 9.2}, "RPBE against r²SCAN+rVV10": {"on_each_member's_sign": {"agree": 2, "disagree": 0, "too_close_to_tell": 2}, "on_each_pair's_order": {"agree": 6, "disagree": 0}, "mean_difference": 0.228, "mean_absolute_difference_as_percent_of_the_mean_size": 93.8, "mean_absolute_difference_in_changes_between_members_as_percent_of_their_mean_size": 20.8}}}]}